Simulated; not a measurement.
{"formula": "Ti2Pd3Ag", "space_group": "P4mm", "property": "optical response and colour of a metal", "method": {"name": "r²SCAN", "program": "dft", "known_error": "In our tests on 21 metals, its reflectance near 633 nm missed the measured one by 4 percentage points in the median, but by 19 to 28 in copper, TiN and AuAl₂, and in an earlier test by 38 in VN."}, "notes": ["The spectrum is that of independent particles, without local fields or spin–orbit coupling. The free electrons' damping isn't calculated, but taken as 0.1 eV. The transitions between bands are smeared by 0.1 eV, and their lifetimes, which would smooth peaks and dips, are left out.", "A reflectance is a flat surface's at normal incidence, and the colour is that of its mirror reflection in daylight. They and ε are means over polarisations. The film is free-standing and has that mean ε, and the sunlight is AM1.5G. The sphere is far smaller than the wavelength, and a value for a range is a mean over photon energy.", "The lowest plasmon is taken as the first energy at which ε₁ rises through zero with an ε₂ under 2, or under 5 if that zero is sharp. The strongest peak of energy loss can lie far higher. Over 8 eV ε₁ often grazes zero, so the plasmon can be many eV wide, and another zero could have counted. Its energy hasn't been tested against measurement."], "structure": {"cell": {"a": 3.298, "c": 8.615}, "sites": [["Ti", "1a", 0, 0, 0], ["Ti", "1b", 0.5, 0.5, 0.5228], ["Pd", "1a", 0, 0, 0.3609], ["Pd", "1a", 0, 0, 0.6777], ["Pd", "1b", 0.5, 0.5, 0.8608], ["Ag", "1b", 0.5, 0.5, 0.183]], "relaxed_in": "r²SCAN", "starting_structure": "a guess, made by putting other elements into a known structure and scaling its cell"}, "values": {"unscreened_plasma_energy_of_free_electrons_eV": 3.88, "least_unscreened_plasma_energy_over_polarisations_eV": 2.98, "polarisation_of_plasmon_and_onset": "across c", "lowest_plasmon_eV": 10.56, "interband_onset_eV": null, "reflectance_percent": {"450 nm": 49, "550 nm": 49, "633 nm": 48, "650 nm": 47}, "permittivity_at_633_nm": {"ε1": 11, "ε2": 19}, "interband_ε2": {"0.5 eV": 34, "0.75 eV": 21, "1 eV": 19, "1.25 eV": 17, "1.5 eV": 19, "2 eV": 20, "3 eV": 21, "5 eV": 7.8}, "colour_CIELAB": {"L*": 76, "a*": -1, "b*": 0, "C*": 1}, "sunlight_absorbed_by_an_opaque_piece_percent": 48, "daylight_through_a_10_nm_film_percent": 21, "width_of_hyperbolic_range_eV": 0.0, "absorption_of_a_small_sphere_in_water_um2_per_um3": {"400 to 700 nm": 9.6, "700 to 1350 nm": 5.2}, "mean_interband_ε2_from_800_to_2500_nm": 20}, "ground_state": {"method": "r²SCAN", "program": "dft", "energy_above_hull_meV_per_atom": 1, "magnetic_order": "none"}, "notes_on_the_results": {"notes": ["The free electrons' plasma energy is 3.88 eV (4.3 across c and 3.0 along c). The plasmon is given for light polarised across c, where the crystal conducts best. That polarisation's ε₁ first rises through zero at 1.14 eV, but with an ε₂ of 19 that is too damped to count as a plasmon. The lowest zero that is sharp, or has little loss, is the plasmon at 10.56 eV.", "Up to 8 eV, the mean ε₂ of the transitions between bands has a local peak of 25 at 3.3 eV. For light polarised across c, the ε₂ of the transitions between bands is already over 1 at 0.3 eV, the lowest energy that is looked at, so no onset is given. A clear window, in which it stays under 1 just above the plasmon, is looked for only where the plasmon lies under 5 eV.", "At 633 nm, depending on the polarisation, it reflects 47% across c and 51% along c, a contrast of 4 points.", "The absorption of a small sphere of it in water has no strong, clear peak between 0.5 and 5 eV, but rises to 64 μm² per μm³ by 5 eV. The sphere's plasmon needs ε₁ near −3.5 and a small ε₂.", "From 0.72 eV to 1.13 eV, ε₁ is negative for one polarisation and positive for another, and that is the widest of several such stretches. But to count as hyperbolic it has to be larger in size than ε₂ in both, and no such range is 0.05 eV wide. Within that stretch it comes nearest at 0.80 eV, where ε is −10 + 27i across c and 5.3 + 14i along c."]}, "run_times": {"this_property": ["r²SCAN single point with independent-particle optics (6 atoms, 845 k-points, 104 bands, k·p interpolation between the k-points): 87 s on 4 vCPUs (AMD EPYC)."]}}